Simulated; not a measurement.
{"formula": "Li2SrUF8", "space_group": "I-4", "property": "band gap", "method": {"name": "HSE06, without phonons or spin–orbit coupling", "program": "dft", "known_error": "We have no test on such magnets, and in our tests on four magnetic dioxides of actinides HSE06 missed the measured gap by 0.3 eV on average."}, "notes": ["Spin–orbit coupling, which is left out, splits a partly filled f shell, and may change this gap markedly.", "Coordinates of k are in the reciprocal axes of the conventional cell.", "The remaining notes are on the crystal's structure and ground state.", "The ground state's moments on uranium are the spins alone, without the orbital moments that spin–orbit coupling brings. The real moments on uranium, and their order, may be quite different, or they may vanish.", "r²SCAN+U can choose the wrong magnetic order, or give one to a crystal that really has none."], "caution": "The crystal's structure or ground state is in some doubt; see the notes after the results.", "values": {"band_gap_eV": 3.44, "gap_type": "direct", "valence_top_at": "zone-boundary point k = (0.5, 0, 0.5)", "conduction_bottom_at": "zone-boundary point k = (0.5, 0, 0.5)", "least_direct_gap_eV": 3.44, "band_gap_with_spin_orbit_eV": null, "sizes_of_the_largest_moments_within_atomic_spheres_μB": {"U": 1.7}}, "structure": {"cell": {"a": 5.276, "c": 11.419}, "sites": [["Li", "2a", 0, 0, 0], ["Li", "2c", 0, 0.5, 0.25], ["Sr", "2b", 0, 0, 0.5], ["U", "2d", 0, 0.5, 0.75], ["F", "8g", 0.1416, 0.2716, 0.9123], ["F", "8g", 0.1658, 0.7788, 0.3205]], "relaxed_in": "r²SCAN+U (U = 1 eV on uranium)", "starting_structure": "a calculated one from the Alexandria database"}, "ground_state": {"method": "r²SCAN+U", "program": "dft", "energy_above_hull_meV_per_atom": 5, "band_gap_eV": 1.85, "band_gap_with_spin_orbit_eV": 1.68, "magnetic_order": "ferromagnetic", "kind_of_order_is_decided_in_this_method": false}, "notes_on_the_results": {"notes": ["Both edges belong to the majority spin.", "The valence bands are as high at the zone-boundary point k = (0, 0, 1), to within 0.01 eV.", "HSE06 with spin–orbit coupling isn't set up here for magnets. The change that the coupling makes in r²SCAN+U would leave a gap of 3.26 eV, but what it does to this partly filled shell there needn't hold in HSE06.", "The remaining notes are on the crystal's structure and ground state.", "The magnetic order is undecided, since the lowest states are too close to rank with confidence.", "An order of the f orbitals strains the crystal by up to 0.4% and shifts atoms by up to 0.03 Å, which is averaged out in the structure that is given."]}, "run_times": {"this_property": ["HSE06 single point with band energies, 2 runs (12 atoms, 48 k-points, bands at 6 k-points, spin-polarised): 4.7 to 6.5 min each on 16 vCPUs (Intel Xeon).", "PBEsol+U single point, 2 runs (12 atoms, 3×3×3 k-mesh, spin-polarised): 10 to 51 s each on 4 vCPUs (Intel Xeon).", "PBEsol+U single point (12 atoms, 3×3×3 k-mesh, spin-polarised): 20 s on 16 vCPUs (Intel Xeon).", "PBEsol+U search for the lowest filling of the orbitals (12 atoms, 3×3×3 k-mesh, spin-polarised, light settings): 3.3 min on 4 vCPUs (Intel Xeon).", "Together these used 3.4 vCPU-hours."]}}